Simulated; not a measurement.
{"formula": "MnSbO4", "space_group": "Cmmm", "property": "magnetic ground state among collinear orders", "method": {"name": "r²SCAN+U (U = 1.7 eV on Mn)", "program": "dft", "known_error": "On oxides and halides with a U in our tests, it told rightly whether a magnet has a net moment or is an antiferromagnet in 158 of 184, missed measured ordered moments by 0.3 μB on average, and gave an order to 10 of 11 that really have none. Its competing phases and elements may have used one too. Put on one zero, their energies agreed within 0.13 meV per atom in nine of ten, but about one magnetic run in fifty ended in another state."}, "notes": ["The moments are spins alone, and a site's is that within a sphere whose radius is about 0.4 of its atom's shortest bond.", "The values with spin–orbit coupling rest on a further run, with no atom moved and the spins started along c. All the others leave it out.", "In our tests on oxides, the gap in r²SCAN with a U missed measured ones by 0.5 eV on average, and was about as often too wide as too narrow."], "caution": "Some of these results are doubtful; see the notes after them.", "structure": {"cell": {"a": 6.445, "b": 7.066, "c": 3.001}, "sites": [["Mn", "2a", 0, 0, 0], ["Sb", "2c", 0.5, 0, 0.5], ["O", "4h", 0.1906, 0, 0.5], ["O", "4i", 0, 0.3164, 0]], "relaxed_in": "r²SCAN+U (U = 1.7 eV on Mn)", "starting_structure": "a calculated one from the Alexandria database"}, "values": {"magnetic_order": "antiferromagnetic", "kind_of_order_is_decided_in_this_method": true, "net_moment_μB_per_formula_unit": 0.0, "site_moments_μB": {"Mn": [3.37, -3.37]}, "with_spin_orbit": {"sizes_of_spin_moments_μB": {"Mn": 3.37}}, "without_it_on_the_same_k_points": {"sizes_of_spin_moments_μB": {"Mn": 3.37}}, "list_of_orders": [{"order": "the ground state's order (spins opposed in all of the Mn–Mn pairs at 3.00 Å and half at 4.79 Å)", "energy_meV_per_magnetic_atom": -42}, {"order": "spins opposed in all of the Mn–Mn pairs at 3.00 Å and all at 4.79 Å", "energy_meV_per_magnetic_atom": -37}, {"order": "spins opposed in all of the Mn–Mn pairs at 3.00 Å and none at 4.79 Å", "energy_meV_per_magnetic_atom": -33}, {"order": "spins opposed in half of the Mn–Mn pairs at 3.00 Å and all at 4.79 Å", "energy_meV_per_magnetic_atom": -21}, {"order": "parallel spins", "energy_meV_per_magnetic_atom": 0}]}, "ground_state": {"method": "r²SCAN+U", "program": "dft", "energy_above_hull_meV_per_atom": 0}, "notes_on_the_results": {"notes": ["By their coarse meshes of k-points, the list's energies can be several meV off.", "Spins are opposed in all of the Mn–Mn pairs at 3.00 Å. The spins form alternating (111) layers, 2.5 Å apart.", "This is the lowest state found from eight collinear starts. The list's distances and energies, per Mn, are from rougher runs with fewer k-points, on the structure relaxed from parallel spins. With the two compared states relaxed and with the full k-points, this state lies 42 meV per Mn below parallel spins. The list leaves out further states, from −17.1 up.", "The electrons with a U may settle in several states, and this is the lowest that a search found in this cell."]}}